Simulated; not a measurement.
{"formula": "Ba4SrF10", "space_group": "I4/m", "property": "Seebeck coefficient against doping and temperature", "of": {"carriers": "electrons"}, "method": {"name": "Boltzmann equation at a constant relaxation time, on r²SCAN's bands with spin–orbit coupling", "program": "The DFT code and BoltzTraP2 26.3.1", "known_error": "In our only tests with gaps over 1 eV in r²SCAN, on three oxides and TiCoSb, whose gaps reach 2.2 eV, it fell short of all 14 measured coefficients, typically by a third."}, "notes": ["BoltzTraP2 interpolated the bands from 70 k-points that symmetry leaves distinct, and misses further points near the edges by about 3 meV.", "Each mass is that of one parabolic band with as many electrons and the same conductivity or Seebeck coefficient.", "The values without an axis are for grains of all orientations side by side.", "While one sign of carrier conducts, the coefficient depends on how the relaxation time changes with energy, and not on its length. The second set of values has scattering in proportion to the density of states, which in doped crystals missed measurements by more, nearly always falling short, and sometimes had the wrong sign.", "The highest power factor is sought among the dopings of 10¹⁷ to 10²¹ per cm³ that give the coefficient the carriers' own sign, and leave the Fermi level within 0.5 eV of the gap.", "Doping only moves the Fermi level in the static crystal's bands, which is crude at 10²¹ per cm³. Phonon drag and polarons are left out, and whether the crystal can be so doped or so heated isn't calculated.", "The remaining notes are on the crystal's structure and ground state.", "The gap of a halide in r²SCAN is typically 25 to 35% too narrow, by our tests."], "values": {"net_doping_per_cm3": [1e+18, 1e+19, 1e+20, 1e+21], "seebeck_coefficient_microvolt_per_K": {"300 K": [-409, -218, -72, -27], "600 K": [-501, -305, -131, -52], "900 K": [-565, -368, -187, -84]}, "seebeck_coefficient_with_scattering_by_density_of_states_microvolt_per_K": {"300 K": [-359, -174, -48, 77], "600 K": [-449, -255, -85, 74], "900 K": [-501, -304, -119, 45]}, "seebeck_coefficient_by_axis_microvolt_per_K": {"a": {"300 K": [-408, -217, -73, 1], "600 K": [-499, -303, -127, -14], "900 K": [-555, -358, -173, -44]}, "c": {"300 K": [-409, -218, -71, -58], "600 K": [-504, -309, -139, -92], "900 K": [-582, -386, -212, -124]}}, "conductivity_over_relaxation_time_1e18_per_ohm_m_s": {"300 K": [0.053, 0.53, 5.1, 25], "600 K": [0.051, 0.51, 4.8, 22], "900 K": [0.044, 0.44, 4.0, 20]}, "conductivity_over_relaxation_time_by_axis_1e18_per_ohm_m_s": {"a": {"300 K": [0.053, 0.53, 5.1, 19], "600 K": [0.051, 0.5, 4.8, 17], "900 K": [0.043, 0.42, 3.8, 15]}, "c": {"300 K": [0.054, 0.54, 5.2, 35], "600 K": [0.052, 0.52, 5.0, 33], "900 K": [0.047, 0.47, 4.4, 30]}}, "fermi_level_above_the_conduction_band_bottom_eV": {"300 K": [-0.06, 0.01, 0.14, 0.42], "600 K": [-0.17, -0.05, 0.12, 0.39], "900 K": [-0.31, -0.13, 0.08, 0.36]}, "conductivity_mass_in_electron_masses": {"300 K": [0.53, 0.53, 0.55, 1.1], "600 K": [0.55, 0.55, 0.58, 1.3], "900 K": [0.63, 0.64, 0.7, 1.4]}, "seebeck_mass_in_electron_masses": {"300 K": [0.52, 0.52, 0.53, 0.9], "600 K": [0.53, 0.53, 0.55, 0.88], "900 K": [0.58, 0.58, 0.62, 0.98]}, "highest_power_factor_over_relaxation_time_1e10_W_per_m_K2_s": {"300 K": 3.0, "600 K": 8.3, "900 K": 15}, "doping_at_that_power_factor_per_cm3": {"300 K": 3e+19, "600 K": 1e+20, "900 K": 3e+20}, "seebeck_coefficient_at_that_power_factor_microvolt_per_K": {"300 K": -129, "600 K": -131, "900 K": -132}, "gap_of_these_bands_eV": 7.38}, "structure": {"cell": {"a": 9.664, "c": 6.119}, "sites": [["Ba", "8h", 0.2024, 0.3991, 0], ["Sr", "2a", 0, 0, 0], ["F", "4d", 0, 0.5, 0.25], ["F", "16i", 0.0967, 0.1931, 0.2406]], "relaxed_in": "r²SCAN", "starting_structure": "a calculated one from the Alexandria database"}, "ground_state": {"method": "r²SCAN", "program": "dft", "energy_above_hull_meV_per_atom": 8, "magnetic_order": "none"}, "notes_on_the_results": {"notes": ["The bands have a gap of 7.38 eV, against a gap of 7.39 eV without spin–orbit coupling.", "Within 0.3 eV of their bottom, the conduction bands have minima at Γ (one valley)."]}, "run_times": {"this_property": ["r²SCAN+SOC single point with band energies, 3 runs (15 atoms, 32 k-points): from 14 s (bands at 18 k-points) to 32 s (bands at 60 k-points) on 16 vCPUs (Intel Xeon), summing to 63 s.", "BoltzTraP2, band interpolation and Boltzmann transport (15 atoms, 34 bands, 70 irreducible k-points): 7 s on 4 vCPUs (AMD EPYC).", "BoltzTraP2, band interpolation and search for valleys (15 atoms, 34 bands, 70 irreducible k-points): 4 s on 4 vCPUs (AMD EPYC).", "Together these used 18 vCPU-minutes."]}}